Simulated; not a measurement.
{"formula": "Sc2Si2O7", "space_group": "Fd-3m", "property": "surface energy and band edges", "of": {"face": "(3 3 1)", "terminations": ["O, with O at 0.11 Å, 2 Sc (out of Sc3SiO4) at 0.38 Å and O at 0.64 Å beneath it as cut", "ScSiO4 (out of Sc3SiO4), with 2 O at 0.47 Å beneath it as cut"]}, "method": {"name": "r²SCAN on a slab", "program": "dft"}, "notes": ["The cut isn't flat, but goes round some atoms.", "The cut breaks 12.8 Sc–O (2.01 to 2.32 Å) and 9.6 Si–O (1.78 Å) bonds per nm², for the two new faces together.", "The slab's two sides differ, so its energy and stress are their means, and any pair of numbers is in the order of the terminations.", "The slab is bare and stoichiometric. A learned potential (PET-OMat) chose its cut.", "The remaining notes are on the crystal's structure and ground state.", "The measured crystal that matches it was made under high pressure, and may be only metastable at normal pressure.", "A real form can lie above another if it is made at high pressure or temperature. DFT can also misrank two forms, as r²SCAN puts rutile above anatase, and hcp Co above bcc.", "The gap in r²SCAN is typically 20 to 30% too narrow, by our tests."], "caution": "Some of these results are doubtful; see the notes after them.", "structure": {"origin_choice": 2, "cell": {"a": 9.286}, "sites": [["Sc", "16c", 0, 0, 0], ["Si", "16d", 0.5, 0.5, 0.5], ["O", "8a", 0.125, 0.125, 0.125], ["O", "48f", 0.4261, 0.125, 0.125]], "relaxed_in": "r²SCAN", "starting_structure": "a measured one from the Crystallography Open Database", "slab": {"atoms": 176, "thickness_A": 17.0, "surface_cell": {"a": 6.57, "b": 14.68, "gamma": 77.1}}}, "values": {"mean_surface_energy_J_per_m2": null, "ionisation_energy_eV": null, "electron_affinity_eV": null}, "ground_state": {"method": "r²SCAN", "program": "dft", "energy_above_hull_meV_per_atom": 68, "magnetic_order": "none"}, "notes_on_the_results": {"notes": ["As cut, the slab has an electric field inside, from a polar cut or from charge that passes between its sides, and it wasn't relaxed. Another termination of this face needn't have one. Such a field tilts a slab's levels, and makes its energy depend on its thickness. So its figures are unreliable, and none is given as a value.", "The remaining notes are on the crystal's structure and ground state.", "The crystal lies 68 meV per atom above another structure of this formula, a measured one (COD 1528085) in space group C2/m."], "on_the_method": {"known_error": "None applies, since it gives no value."}}, "run_times": {"this_property": ["The learned potential PET-OMat, first guess at the structure, which DFT may not use (22 atoms): 10 s on 4 vCPUs (AMD EPYC).", "The learned potential PET-OMat, screening and relaxations of candidate slabs, 3 runs: from 2.0 min (at most 128 atoms, 1 face) to 5.7 min (at most 128 atoms, 6 faces) on 16 vCPUs, summing to 11 min.", "r²SCAN relaxation in a fixed cell, 2 runs (6 k-points, cell with vacuum): 36 s (88 atoms, 6 steps) and 93 s (132 atoms, 9 steps) on 16 vCPUs (AMD EPYC).", "r²SCAN single point, 6 runs: from 19 s (88 atoms, 4 k-points, cell with vacuum) to 10 min (176 atoms, 36 k-points, cell with vacuum) on 16 vCPUs, summing to 16 min.", "r²SCAN single point, 2 runs (22 atoms, 96 k-points): 12 to 13 s each on 4 vCPUs (AMD EPYC).", "r²SCAN single point with band energies (132 atoms, 12 k-points, bands at 14 k-points, cell with vacuum): 2.2 min on 16 vCPUs (AMD EPYC).", "r²SCAN single point with band energies, 2 runs (22 atoms, bands at 1 k-point): 6 s (3×3×3 k-mesh) and 6 s (4×4×4 k-mesh) on 4 vCPUs (AMD EPYC).", "HSE06 single point with band energies (22 atoms, 3×3×3 k-mesh, bands at 3 k-points): 12 s on 16 vCPUs (AMD EPYC).", "HSE06 single point (88 atoms, 4 k-points, cell with vacuum): 19 min on 16 vCPUs (AMD EPYC).", "Together these used 14 vCPU-hours.", "These runs were for 2 cuts of its faces together."]}}